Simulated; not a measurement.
{"reaction": "SiMe3(NMe2) + NH3 → SiMe2(NH2)(NMe2) + CH4", "what": "Exchange of Me in (dimethylamino)trimethylsilane (DMATMS) with NH3, in the gas", "ligands": {"Me": "methyl", "NMe2": "dimethylamido", "NH2": "amido"}, "about": "Each species is calculated as one uncharged molecule in vacuum, in its lowest form found, whatever its form in a real solid, liquid or vapour. Molecules are chosen to fill series, and some have never been made.", "series": ["Exchange of Me in SiMe3Z with NH3, in the gas", "Exchange of Me in SiMe3(NMe2) with a co-reactant, in the gas"], "method": {"program": "The DFT code, in Gaussian basis sets, with all electrons and scalar relativity (X2C).", "structures": "Shapes, conformers and spins were searched with the learned potential OrbMol-v2. The lowest few of each spin were then relaxed in PBE0-D3(BJ), which also gave the harmonic vibrations. That used x2c-TZVPPall on C and H, and the energies' basis on other atoms.", "energies": "Single points on those structures, each with a search for lower electronic states, in x2c-TZVPPall (quadruple zeta from K on) with added diffuse functions, and with no counterpoise correction. Open shells are unrestricted, and so is a singlet where that lowers it. Each species has the spin that is lowest in ωB97M-V, which is the main method. ωB97M(2) is a double hybrid.", "CCSD(T)": "On restricted Hartree–Fock orbitals, in x2c-TZVPPall, plus MP2's change on going to x2c-QZVPPall with added diffuse functions. Hf to Hg instead have cc-pwCVTZ-PP and cc-pwCVQZ-PP, with core potentials. The valence is correlated, with any shells just under it, and the rest is frozen. It isn't extrapolated to a complete basis.", "thermal_terms": "An ideal gas at 1 bar, of rigid rotors with PBE0-D3(BJ)'s unscaled harmonic vibrations. The entropy of modes under about 100 cm⁻¹ is damped by Grimme's formula. Only one conformer counts, so entropies and free energies of floppy molecules are rough. All the methods share these terms, and the spin–orbit shift.", "charges_and_bond_orders": "Intrinsic charges and spin populations come from the DFT code's own form of intrinsic atomic orbitals, and bond orders are Wiberg–Mayer indices in similar orbitals.", "spin_orbit_coupling": "Only degenerate radicals' first-order lowering is counted, from their PBE0 orbitals, or for a free atom from the DFT code's built-in PBE atom."}, "check_against_measurements": "On 30 measured exchange enthalpies (nearly all the mean, per ligand, of replacing all of a centre's halides, methyls or hydrides with HF or water), ωB97M-V is off by a mean of 5 kJ/mol (11%), and passes the marks that were set beforehand. Its changes between like molecules are 19% off, and 58 of the 58 clear ones have the right sign. The other methods' mean errors are PBE0-D3(BJ) 15% on 32, r²SCAN-D4 10% on 32, ωB97M(2) 9.7%, CCSD(T) 7.6%. Cases that the two ωB97M functionals were probably fitted to don't count for those.", "check_of_the_search": "Of 139 random reactions that were searched again, with 2.5 times the effort and other random starts, 0 of 263 species and 2 of 32 saddles came out over 4 kJ/mol lower. The largest fall in a barrier was 41 kJ/mol (13%). The reaction enthalpies moved by a mean of 0.1 kJ/mol (0.04%). That leaves out 1 whose repeat hadn't ended.", "products_less_reactants": {"enthalpy_at_298_K_kJ_per_mol": {"ωB97M-V": -65.9, "PBE0-D3(BJ)": -62.0, "r²SCAN-D4": -67.2, "ωB97M(2)": -66.6, "CCSD(T)": -66.9}, "agreement": "The 5 values agree on its sign. They span 5 kJ/mol, or 8% of ωB97M-V's.", "its_parts_kJ_per_mol": {"ωB97M-V electronic energy": -65.3, "spin–orbit shift": 0.0, "PBE0-D3(BJ) zero-point energy": 0.0, "heating to 298 K": -0.6}, "PBE0-D3(BJ)_entropy_at_298_K_J_per_mol_K": -8, "ωB97M-V_Gibbs_energy_at_1_bar_kJ_per_mol": {"298 K": -64, "500 K": -62, "700 K": -61}, "D3(BJ)_dispersion's_part_of_PBE0's_value_kJ_per_mol": 1.7}, "barrier": {"path": "One step, in the reactant's spin, in which one molecule of the co-reactant binds to the centre, and passes a hydrogen to the leaving ligand's donor atom. No other mechanism was searched, and one may be faster. Any complex of the two reactants isn't calculated here. Where a Lewis acid meets a base such as NH3 or H2O, the barrier from their complex can be higher by 100 kJ/mol or more.", "search": "It's the lowest found in 24 tries with the learned potential OrbMol-v2, refined in PBE0-D3(BJ). Only the potential's own saddle, which lies close by, was followed downhill to both sides.", "check_against_measurements": "This kind of step is unchecked, as the check had no such case. A check on 9 measured activation energies (of β-hydride elimination from alkyls of B, Al and Ga, and of the decay of SiH4, Si2H6 and GeH4) missed its marks, as only 5 gave a saddle in PBE0. With ωB97M-V added for such saddles, 9 of the same cases give one, and ωB97M-V is off by a mean of 10 kJ/mol (6.3%), and most on Si2H6, whose saddle lies under its products. Its changes between like molecules are 83% off, and too few are clear for a verdict.", "from_the_separate_reactants_to_the_saddle_without_tunnelling": {"enthalpy_at_298_K_kJ_per_mol": {"ωB97M-V": 207.8, "PBE0-D3(BJ)": 198.6, "r²SCAN-D4": 196.9, "ωB97M(2)": 213.9, "CCSD(T)": 213.7}, "agreement": "The 5 values agree on its sign. They span 17 kJ/mol, or 8% of ωB97M-V's.", "its_parts_kJ_per_mol": {"ωB97M-V electronic energy": 214.8, "spin–orbit shift": 0.0, "PBE0-D3(BJ) zero-point energy": -1.9, "heating to 298 K": -5.1}, "PBE0-D3(BJ)_entropy_at_298_K_J_per_mol_K": -161, "ωB97M-V_Gibbs_energy_at_1_bar_kJ_per_mol": {"298 K": 256, "500 K": 289, "700 K": 321}, "D3(BJ)_dispersion's_part_of_PBE0's_value_kJ_per_mol": -13.7}, "saddle_in_PBE0-D3(BJ)": {"imaginary_wavenumber_cm⁻¹": 805, "breaking": [{"bond": "N–H", "length_Å": 1.121, "order": 0.6}, {"bond": "Si–C", "length_Å": 2.469, "order": 0.29}], "forming": [{"bond": "C–H", "length_Å": 1.618, "order": 0.23}, {"bond": "Si–N", "length_Å": 1.919, "order": 0.54}], "moving_hydrogen's_intrinsic_charge_e": 0.32, "centre's_intrinsic_charge_e": 1.31, "atoms_Å": "Si 0.000 0.000 0.000; C 1.423 -1.157 -0.366; H 1.369 -1.549 -1.385; H 2.362 -0.611 -0.293; H 1.444 -1.997 0.330; C 0.122 1.431 1.197; H 1.132 1.839 1.174; H -0.113 1.120 2.216; H -0.549 2.246 0.917; C 1.186 1.530 -1.533; H 1.566 1.210 -2.513; H 0.872 2.579 -1.639; H 2.053 1.544 -0.869; C -1.374 -2.392 0.345; N -1.100 -1.087 0.888; C -2.301 -0.540 1.465; H -0.478 -2.844 -0.081; H -2.149 -2.377 -0.446; H -1.745 -3.069 1.125; H -2.684 -1.194 2.258; H -3.122 -0.431 0.730; H -2.121 0.440 1.907; N -1.169 0.302 -1.493; H -0.291 0.926 -1.802; H -1.376 -0.508 -2.063; H -2.024 0.804 -1.289"}}, "rates": {"method": "Transition-state theory for this one path, with no tunnelling or recrossing, for a free precursor molecule in 100 Pa of the co-reactant. It's capped where the step or its reverse would outrun the collisions of hard spheres 5 Å across. Where the two bind by over about 90 kJ/mol, most of the precursor can be held as their complex, and reacts more slowly than this. It's the forward rate alone, in the high-pressure limit, so a small molecule at a reactor's pressure can be far slower, and a surface far faster. The rates aren't checked against measurements, and an error of 10 kJ/mol changes one 8-fold at 300 °C. The methods share their entropies, whose error can be tenfold too, and isn't in the spread.", "200 °C": {"log10_of_the_rate_per_s": {"ωB97M-V": -21.4, "PBE0-D3(BJ)": -20.4, "r²SCAN-D4": -20.2, "ωB97M(2)": -22.1, "CCSD(T)": -22.1}, "spread_across_methods_in_powers_of_ten": 1.9, "in_ωB97M-V": {"set_by": "the saddle", "ΔH_kJ_per_mol": 208, "log10_of_the_prefactor_of_exp(−ΔH/RT)_per_s": 1.6}}, "300 °C": {"log10_of_the_rate_per_s": {"ωB97M-V": -17.3, "PBE0-D3(BJ)": -16.5, "r²SCAN-D4": -16.3, "ωB97M(2)": -17.9, "CCSD(T)": -17.9}, "spread_across_methods_in_powers_of_ten": 1.5, "in_ωB97M-V": {"set_by": "the saddle", "ΔH_kJ_per_mol": 209, "log10_of_the_prefactor_of_exp(−ΔH/RT)_per_s": 1.7}}, "400 °C": {"log10_of_the_rate_per_s": {"ωB97M-V": -14.4, "PBE0-D3(BJ)": -13.7, "r²SCAN-D4": -13.6, "ωB97M(2)": -14.9, "CCSD(T)": -14.9}, "spread_across_methods_in_powers_of_ten": 1.3, "in_ωB97M-V": {"set_by": "the saddle", "ΔH_kJ_per_mol": 210, "log10_of_the_prefactor_of_exp(−ΔH/RT)_per_s": 1.9}}}, "species": [{"species": "SiMe3(NMe2)", "name": "(dimethylamino)trimethylsilane (DMATMS)", "formula": "C5H15NSi", "spin": "singlet", "starts_relaxed": {"by the learned potential": 24, "by DFT, until clearly higher": 1}, "in_PBE0-D3(BJ)": {"bonds_to_the_centre": [{"ligand": "Me", "count": 3, "distances_Å": {"Si–C": 1.871}, "bond_order": 0.88, "relaxed_force_constant_N_per_m": 285, "ligand's_intrinsic_charge_e": -0.3}, {"ligand": "NMe2", "count": 1, "distances_Å": {"Si–N": 1.735}, "bond_order": 0.84, "relaxed_force_constant_N_per_m": 375, "ligand's_intrinsic_charge_e": -0.37}], "angles_degrees": {"C–Si–C": [109, 110], "C–Si–N": [108, 113]}, "centre's_charge_e": {"intrinsic": 1.29, "Bader": 2.93}, "dipole_moment_D": 0.19, "highest_filled_level_eV": -6.03, "orbital_gap_eV": 5.78, "zero_point_energy_kJ_per_mol": 507.0, "entropy_at_298_K_J_per_mol_K": 431, "strongest_harmonic_infrared_bands_[cm⁻¹,km/mol]": [[854, 170], [870, 142], [1020, 134], [1271, 107], [2961, 193]], "atoms_Å": "Si 0.000 0.000 0.000; C 1.215 -1.249 -0.681; H 2.166 -0.756 -0.898; H 1.407 -2.047 0.040; H 0.869 -1.705 -1.610; C 0.744 0.875 1.477; H 1.713 1.300 1.202; H 0.903 0.184 2.307; H 0.120 1.698 1.832; C -0.365 1.272 -1.333; H -0.801 0.800 -2.217; H -1.072 2.025 -0.975; H 0.543 1.792 -1.649; C -2.029 -1.846 -0.319; N -1.422 -0.846 0.523; C -2.383 -0.205 1.385; H -1.278 -2.348 -0.930; H -2.792 -1.430 -0.996; H -2.522 -2.613 0.291; H -2.883 -0.947 2.020; H -3.170 0.328 0.828; H -1.895 0.514 2.045"}}, {"species": "NH3", "name": "ammonia", "formula": "H3N", "smiles": "N", "spin": "singlet"}, {"species": "SiMe2(NH2)(NMe2)", "name": "amino(dimethylamino)dimethylsilane", "formula": "C4H14N2Si", "spin": "singlet", "starts_relaxed": {"by the learned potential": 32, "by DFT, until clearly higher": 2}, "in_PBE0-D3(BJ)": {"bonds_to_the_centre": [{"ligand": "Me", "count": 2, "distances_Å": {"Si–C": 1.873}, "bond_order": 0.83, "relaxed_force_constant_N_per_m": 281, "ligand's_intrinsic_charge_e": -0.33}, {"ligand": "NH2", "count": 1, "distances_Å": {"Si–N": 1.723}, "bond_order": 0.87, "relaxed_force_constant_N_per_m": 376, "ligand's_intrinsic_charge_e": -0.37}, {"ligand": "NMe2", "count": 1, "distances_Å": {"Si–N": 1.725}, "bond_order": 0.84, "relaxed_force_constant_N_per_m": 398, "ligand's_intrinsic_charge_e": -0.37}], "angles_degrees": {"C–Si–C": [109], "C–Si–N": [105, 108, 115], "N–Si–N": [106]}, "centre's_charge_e": {"intrinsic": 1.39, "Bader": 3.02}, "dipole_moment_D": 0.54, "highest_filled_level_eV": -6.02, "orbital_gap_eV": 5.75, "zero_point_energy_kJ_per_mol": 480.1, "entropy_at_298_K_J_per_mol_K": 429, "strongest_harmonic_infrared_bands_[cm⁻¹,km/mol]": [[881, 130], [897, 158], [1027, 148], [2970, 201], [3018, 106]], "atoms_Å": "Si 0.000 0.000 0.000; C 1.357 -0.860 -0.963; H 1.245 -1.947 -0.939; H 2.341 -0.614 -0.559; H 1.339 -0.551 -2.011; C -1.650 -0.392 -0.792; H -2.474 0.107 -0.276; H -1.824 -1.469 -0.732; H -1.689 -0.112 -1.847; N 0.173 -0.568 1.617; H -0.450 -0.261 2.345; H 0.525 -1.492 1.802; C 1.295 2.313 0.721; N 0.152 1.717 0.074; C -0.502 2.618 -0.838; H 2.066 2.627 0.002; H 0.999 3.203 1.290; H 1.744 1.606 1.419; H -1.384 2.156 -1.280; H -0.830 3.526 -0.316; H 0.157 2.940 -1.659"}}, {"species": "CH4", "name": "methane", "formula": "CH4", "smiles": "C", "spin": "singlet"}], "run_times": ["search over shapes, conformers and spins, with the learned potential OrbMol-v2, 4 runs (4 to 22 atoms): 11 to 78 s each on 4 vCPUs (AMD EPYC).", "PBE0-D3(BJ) relaxations and vibrations, in the DFT code, 2 runs (21 to 22 atoms): 51 to 59 s each on 8 vCPUs (AMD EPYC).", "single points in four functionals, with PBE0's charges and bond orders, in the DFT code, 3 runs (21 to 26 atoms): 65 to 86 s each on 8 vCPUs (AMD EPYC).", "PBE0-D3(BJ) relaxations and vibrations, in the DFT code, 2 runs (4 to 5 atoms): 7 s each on 4 vCPUs (AMD EPYC).", "single points in four functionals, with PBE0's charges and bond orders, in the DFT code, 2 runs (4 to 5 atoms): 14 to 15 s each on 4 vCPUs (AMD EPYC).", "CCSD(T) in a triple-zeta basis, and MP2 in a quadruple-zeta one, in the DFT code, 2 runs (21 to 22 atoms): 203 to 221 s each on 16 vCPUs (AMD EPYC).", "CCSD(T) in a triple-zeta basis, and MP2 in a quadruple-zeta one, in the DFT code, 2 runs (4 to 5 atoms): 3 to 5 s each on 4 vCPUs (AMD EPYC).", "search for the saddle point, with the learned potential OrbMol-v2 (26 atoms): 609 s on 4 vCPUs (AMD EPYC).", "PBE0-D3(BJ) saddle search and vibrations, in the DFT code (26 atoms): 97 s on 8 vCPUs (AMD EPYC).", "CCSD(T) in a triple-zeta basis, and MP2 in a quadruple-zeta one, in the DFT code (26 atoms): 302 s on 32 vCPUs (AMD EPYC)."]}